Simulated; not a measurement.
{"formula": "Cs3VO2(SO4)2", "space_group": "P2/c", "property": "effective masses", "method": {"name": "r²SCAN without spin–orbit coupling or phonons, as the bare bands' conductivity masses, averaged over each edge's carriers at 300 K", "program": "The DFT code and BoltzTraP2 26.3.1"}, "notes": ["A carrier's mass is the harmonic mean over directions.", "The distance to the next band is the least at one k-point, among the states within 0.1 eV of the edge.", "A density-of-states mass gives the effective density of states at 300 K, and can lie under the conductivity mass where a band isn't parabolic.", "Values are capped at 50 mₑ. A heavier mass is only rough, and the interpolation's noise can make it far too light.", "Coordinates of k are in the reciprocal axes of the conventional cell.", "The remaining notes are on the crystal's structure and ground state.", "In a chromate or an alkali metal's vanadate, the gap in r²SCAN can be too wide, as four were by 15 to 23% in our tests."], "caution": "Some of these results are doubtful; see the notes after them.", "structure": {"cell": {"a": 12.153, "b": 8.791, "c": 12.681, "beta": 110.1}, "sites": [["Cs", "2e", 0, 0.1164, 0.25], ["Cs", "2f", 0.5, 0.3144, 0.25], ["Cs", "4g", 0.0127, 0.2858, 0.9523], ["Cs", "4g", 0.3817, 0.151, 0.8554], ["V", "4g", 0.3229, 0.3231, 0.4746], ["S", "4g", 0.1835, 0.4859, 0.2983], ["S", "4g", 0.238, 0.0252, 0.5611], ["O", "4g", 0.1338, 0.4133, 0.1893], ["O", "4g", 0.1524, 0.397, 0.3876], ["O", "4g", 0.1582, 0.001, 0.1239], ["O", "4g", 0.1511, 0.355, 0.7973], ["O", "4g", 0.191, 0.039, 0.9475], ["O", "4g", 0.2401, 0.2009, 0.5492], ["O", "4g", 0.3157, 0.4675, 0.3459], ["O", "4g", 0.3576, 0.0252, 0.1222], ["O", "4g", 0.3961, 0.1921, 0.4374], ["O", "4g", 0.4109, 0.4154, 0.5797]], "relaxed_in": "r²SCAN", "starting_structure": "a calculated one from the Materials Cloud three-dimensional crystals database, as copied in the data set Massive Atomic Diversity"}, "values": {"electron_mass_mₑ": "over 50", "electron_masses_by_direction_mₑ": {"at 2° from c": "over 50", "along b": "over 50", "at 2° from the normal to the bc plane": "over 50"}, "electron_density_of_states_mass_mₑ": 18, "effective_density_of_conduction_states_at_300_K_per_cm3": 1.9e+21, "conduction_bottom_at": "zone-boundary point k = (0, 0.5, 0)", "distance_to_the_next_conduction_band_eV": 0.0, "hole_mass_mₑ": "over 50", "hole_masses_by_direction_mₑ": {"at 9° from [101]": "over 50", "at 11° from [10−1]": "over 50", "along b": "over 50"}, "hole_density_of_states_mass_mₑ": 27, "effective_density_of_valence_states_at_300_K_per_cm3": 3.5e+21, "valence_top_at": "zone-boundary point k = (0, 0.5, 0)", "distance_to_the_next_valence_band_eV": 0.0}, "ground_state": {"method": "r²SCAN", "program": "dft", "energy_above_hull_meV_per_atom": 6, "magnetic_order": "none"}, "notes_on_the_results": {"notes": ["Electrons, whose edge lies at the zone-boundary point k = (0, 0.5, 0): 57 mₑ at 2° from c, 130 along b and 870 at 2° from the normal to the bc plane, with a harmonic mean of 110. Their density-of-states mass, with all bands and valleys, is 17.9 mₑ. At the edge's own wavevector, the next band lies 0.03 eV higher. Among the states within 0.1 eV of the edge, that vertical distance falls to zero.", "Holes, whose edge lies at the zone-boundary point k = (0, 0.5, 0): 81 mₑ at 9° from [101], 100 at 11° from [10−1] and 2400 along b, with a harmonic mean of 130. Their density-of-states mass, with all bands and valleys, is 27.1 mₑ. At the edge's own wavevector, the next band lies 0.01 eV lower. Among the states within 0.1 eV of the edge, that vertical distance falls to zero.", "The interpolation failed our checks on a uniform k-mesh of 48 points, so these masses are from one of 120, with any finer points near the band edges.", "A check of the slopes at some points suggests that the interpolation makes the holes about 12% too heavy."], "on_the_method": {"known_error": "We have no test on bands as narrow as its electrons' and holes', whose masses depend strongly on the functional, and whose real carriers often hop as small polarons."}}, "run_times": {"this_property": ["r²SCAN single point with band energies, 9 runs (64 atoms, 12 k-points): from 15 s (bands at 18 k-points) to 5.2 min (bands at 320 k-points) on 16 vCPUs, summing to 18 min.", "BoltzTraP2, band interpolation and Boltzmann transport, 2 runs (64 atoms, 21 bands): 4 s (30 irreducible k-points) and 5 s (139 irreducible k-points) on 4 vCPUs (AMD EPYC).", "Together these used 4.8 vCPU-hours."]}}